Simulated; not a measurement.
{"formula": "Li2Ba4Cd3As6", "space_group": "Cmcm", "property": "electric field gradients and quadrupole couplings", "method": {"name": "r²SCAN+rVV10", "program": "dft", "known_error": "In our tests on 74 crystals, 83 quadrupole couplings of various elements lay typically 10% from the measured ones, and within 25% four times in five, though small ones can be far off."}, "notes": ["The gradients are for atoms at rest. Vzz is the tensor's principal value of largest size. A coupling is the size of eQVzz/h, for the isotope's tabulated quadrupole moment Q (Stone, IAEA, INDC(NDS)-0833, 2021). A site's number counts its element's sites in the structure's order."], "caution": "Some of these results are doubtful; see the notes after them.", "structure": {"cell": {"a": 4.599, "b": 20.322, "c": 17.131}, "sites": [["Li", "4c", 0, 0.0639, 0.25], ["Li", "4c", 0, 0.3505, 0.25], ["Ba", "8f", 0, 0.3268, 0.5696], ["Ba", "8f", 0, 0.4836, 0.1217], ["Cd", "4c", 0, 0.2041, 0.25], ["Cd", "8f", 0, 0.1488, 0.6235], ["As", "4c", 0, 0.6201, 0.25], ["As", "4c", 0, 0.9319, 0.25], ["As", "8f", 0, 0.0606, 0.0129], ["As", "8f", 0, 0.2809, 0.1177]], "relaxed_in": "r²SCAN+rVV10", "starting_structure": "a calculated one from the Materials Project"}, "values": {"sites": {"Li1": {"Vzz_1e21_V_per_m2": 0.21, "asymmetry": 0.21, "isotope": "7Li", "quadrupole_coupling_size_MHz": 0.202, "highest_NQR_line_MHz": 0.102}, "Li2": {"Vzz_1e21_V_per_m2": -0.017, "asymmetry": 0.49, "isotope": "7Li", "quadrupole_coupling_size_MHz": 0.016, "highest_NQR_line_MHz": 0.008}, "Ba1": {"Vzz_1e21_V_per_m2": -4.2, "asymmetry": 0.86, "isotope": "137Ba", "quadrupole_coupling_size_MHz": 23.9, "highest_NQR_line_MHz": 13.4}, "Ba2": {"Vzz_1e21_V_per_m2": 5.86, "asymmetry": 0.39, "isotope": "137Ba", "quadrupole_coupling_size_MHz": 33.4, "highest_NQR_line_MHz": 17.1}, "Cd1": {"Vzz_1e21_V_per_m2": 2.79, "asymmetry": 0.6}, "Cd2": {"Vzz_1e21_V_per_m2": 7.75, "asymmetry": 0.24}, "As1": {"Vzz_1e21_V_per_m2": -12.4, "asymmetry": 0.71, "Vzz_axis": "along c", "isotope": "75As", "quadrupole_coupling_size_MHz": 93.6, "highest_NQR_line_MHz": 50.6}, "As2": {"Vzz_1e21_V_per_m2": -11.4, "asymmetry": 0.32, "Vzz_axis": "along a", "isotope": "75As", "quadrupole_coupling_size_MHz": 85.5, "highest_NQR_line_MHz": 43.4}, "As3": {"Vzz_1e21_V_per_m2": 28.3, "asymmetry": 0.58, "Vzz_axis": "along b (towards a neighbouring As)", "isotope": "75As", "quadrupole_coupling_size_MHz": 213, "highest_NQR_line_MHz": 112}, "As4": {"Vzz_1e21_V_per_m2": -9.68, "asymmetry": 0.01, "Vzz_axis": "towards a neighbouring Li", "isotope": "75As", "quadrupole_coupling_size_MHz": 72.8, "highest_NQR_line_MHz": 36.4}}}, "ground_state": {"method": "r²SCAN+rVV10", "program": "dft", "energy_above_hull_meV_per_atom": 0, "magnetic_order": "none"}, "notes_on_the_results": {"notes": ["By Löwdin's projections, As1's p orbital along the axis of Vzz holds 1.49 electrons, and the two across it 1.46 each on average; As2's p orbital along the axis of Vzz holds 1.52 electrons, and the two across it 1.45 each on average; As3's p orbital along the axis of Vzz holds 0.97 electrons, and the two across it 1.43 each on average. These counts move charge from anions to cations, so they compare only between sites with like neighbours, and to about 0.03 electron. In our tests such counts followed large changes of a gradient, but not always those of about 10%.", "Where the asymmetry is near 1, Vzz's sign and axis say little.", "The remaining notes are on the crystal's structure and ground state.", "At its size, the gap in r²SCAN+rVV10 is typically 20 to 40% too narrow, by our tests, and can be under half the real one."]}, "run_times": {"this_property": ["r²SCAN+rVV10 single point with electric field gradients (30 atoms, 81 k-points): 28 s on 16 vCPUs (AMD EPYC).", "r²SCAN+rVV10 single point (30 atoms, 81 k-points): 57 s on 16 vCPUs (AMD EPYC).", "Together these used 23 vCPU-minutes."]}}